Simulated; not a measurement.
{"formula": "Zr2PtGa", "space_group": "P2_1/m", "property": "optical response and colour of a metal", "method": {"name": "r²SCAN", "program": "dft", "known_error": "In our tests on 21 metals, its reflectance near 633 nm missed the measured one by 4 percentage points in the median, but by 19 to 28 in copper, TiN and AuAl₂, and in an earlier test by 38 in VN."}, "notes": ["The spectrum is that of independent particles, without local fields or spin–orbit coupling. The free electrons' damping isn't calculated, but taken as 0.1 eV. The transitions between bands are smeared by 0.1 eV, and their lifetimes, which would smooth peaks and dips, are left out.", "A reflectance is a flat surface's at normal incidence, and the colour is that of its mirror reflection in daylight. They and ε are means over polarisations. The film is free-standing and has that mean ε, and the sunlight is AM1.5G. The sphere is far smaller than the wavelength, and a value for a range is a mean over photon energy.", "The lowest plasmon is taken as the first energy at which ε₁ rises through zero with an ε₂ under 2, or under 5 if that zero is sharp. The strongest peak of energy loss can lie far higher. Over 8 eV ε₁ often grazes zero, so the plasmon can be many eV wide, and another zero could have counted. Its energy hasn't been tested against measurement."], "values": {"unscreened_plasma_energy_of_free_electrons_eV": 3.3, "least_unscreened_plasma_energy_over_polarisations_eV": 2.71, "polarisation_of_plasmon_and_onset": "in the direction in which the crystal conducts best", "lowest_plasmon_eV": 15.71, "interband_onset_eV": null, "reflectance_percent": {"450 nm": 43, "550 nm": 51, "633 nm": 53, "650 nm": 54}, "permittivity_at_633_nm": {"ε1": -0.87, "ε2": 18}, "interband_ε2": {"0.5 eV": 68, "0.75 eV": 50, "1 eV": 33, "1.25 eV": 24, "1.5 eV": 23, "2 eV": 18, "3 eV": 11, "5 eV": 10}, "plasmonic_quality_−ε1/ε2_at_633_nm": 0.05, "colour_CIELAB": {"L*": 76, "a*": 0, "b*": 8, "C*": 8}, "sunlight_absorbed_by_an_opaque_piece_percent": 44, "daylight_through_a_10_nm_film_percent": 28, "width_of_hyperbolic_range_eV": 0.0, "absorption_of_a_small_sphere_in_water_um2_per_um3": {"400 to 700 nm": 17, "700 to 1350 nm": 5.7}, "mean_interband_ε2_from_800_to_2500_nm": 37}, "structure": {"cell": {"a": 5.541, "b": 4.11, "c": 7.269, "beta": 110.66}, "sites": [["Zr", "2e", 0.2015, 0.25, 0.4311], ["Zr", "2e", 0.2196, 0.25, 0.9187], ["Pt", "2e", 0.6551, 0.25, 0.2969], ["Ga", "2e", 0.6753, 0.25, 0.7909]], "relaxed_in": "r²SCAN", "starting_structure": "a calculated one from the Alexandria database"}, "ground_state": {"method": "r²SCAN", "program": "dft", "energy_above_hull_meV_per_atom": 79, "magnetic_order": "none"}, "notes_on_the_results": {"notes": ["The free electrons' plasma energy is 3.30 eV (3.9 along b, 3.2 at 8° from c and 2.7 nearly perpendicular to the bc plane). The plasmon is given for light polarised in the direction in which the crystal conducts best. That polarisation's ε₁ first rises through zero at 1.44 eV, but with an ε₂ of 21 that is too damped to count as a plasmon. The lowest zero that is sharp, or has little loss, is the plasmon at 15.71 eV.", "Up to 8 eV, the mean ε₂ of the transitions between bands has a local peak of 9.7 at 6.3 eV. For light polarised in the direction in which the crystal conducts best, the ε₂ of the transitions between bands is already over 1 at 0.3 eV, the lowest energy that is looked at, so no onset is given. A clear window, in which it stays under 1 just above the plasmon, is looked for only where the plasmon lies under 5 eV.", "At 633 nm, depending on the polarisation, the reflectance runs from 51 to 54%, a contrast of 4 points by the unrounded values.", "The absorption of a small sphere of it in water has no strong, clear peak between 0.5 and 5 eV, but rises to 48 μm² per μm³ by 5 eV. The sphere's plasmon needs ε₁ near −3.5 and a small ε₂.", "From 4.40 eV to 6.35 eV, ε₁ is negative for one polarisation and positive for another, and that is the widest of several such stretches. But to count as hyperbolic it has to be larger in size than ε₂ in both, and no such range is 0.05 eV wide. Within that stretch it comes nearest at 5.28 eV, where ε is −1.4 + 7.9i along b and 1.5 + 8.6i perpendicular to the bc plane."]}, "run_times": {"this_property": ["r²SCAN single point with independent-particle optics (8 atoms, 384 k-points, 192-point k-mesh for the optics, 134 bands, k·p interpolation between the k-points): 75 s on 4 vCPUs (AMD EPYC)."]}}